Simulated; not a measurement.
{"formula": "TiPd2Pt5", "space_group": "Pbam", "property": "Bader charges", "method": {"name": "r²SCAN, with Bader's analysis of the density", "program": "our DFT code", "known_error": "In our tests on over 100 crystals, our DFT code's and VASP's mean charges of an element differed by 0.01 e in the median, and by about 0.3 e at most, in perchlorates, where our DFT code's match a calculation with all the electrons."}, "notes": ["Sites are numbered by element in the order of the structure's list, and are given only where an element's atoms differ by 0.05 e or more.", "A Bader charge is not an oxidation state: in a salt it's usually smaller, and in an alloy it also counts how the atoms share the space.", "Our own script averages the atoms' charges, and gives any maximum of the density on a bond between two like atoms of a non-metal or metalloid to those atoms.", "Electrons between the atoms, as in an electride, count as an atom's unless the density has a maximum there.", "The values leave out spin–orbit coupling."], "structure": {"cell": {"a": 5.524, "b": 11.169, "c": 3.914}, "sites": [["Ti", "2a", 0, 0, 0], ["Pd", "4h", 0.2473, 0.1237, 0.5], ["Pt", "2c", 0, 0.5, 0], ["Pt", "4g", 0.0048, 0.7582, 0], ["Pt", "4h", 0.248, 0.88, 0.5]], "relaxed_in": "r²SCAN", "starting_structure": "a calculated one from the Alexandria database"}, "values": {"mean_charges_e": {"Ti": 1.69, "Pd": -0.03, "Pt": -0.32}, "charges_of_unlike_sites_e": {"Pt1": -0.36, "Pt2": -0.26, "Pt3": -0.37}, "mean_basin_volumes_Å3": {"Ti": 8.8, "Pd": 14.3, "Pt": 16.7}}, "ground_state": {"method": "r²SCAN", "program": "our DFT code", "energy_above_hull_meV_per_atom": 33, "magnetic_order": "none"}, "run_times": {"this_property": ["Our DFT code, r²SCAN single point with Bader charges (16 atoms, 378 k-points): 34 s on 16 vCPUs (Intel Xeon)."]}}